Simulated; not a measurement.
{"formula": "LaCu6Al6", "space_group": "Immm", "property": "optical response and colour of a metal", "method": {"name": "r²SCAN", "program": "dft", "known_error": "In our tests on 21 metals, its reflectance near 633 nm missed the measured one by 4 percentage points in the median, but by 19 to 28 in copper, TiN and AuAl₂, and in an earlier test by 38 in VN."}, "notes": ["The spectrum is that of independent particles, without local fields or spin–orbit coupling. The free electrons' damping isn't calculated, but taken as 0.1 eV. The transitions between bands are smeared by 0.1 eV, and their lifetimes, which would smooth peaks and dips, are left out.", "A reflectance is a flat surface's at normal incidence, and the colour is that of its mirror reflection in daylight. They and ε are means over polarisations. The film is free-standing and has that mean ε, and the sunlight is AM1.5G. The sphere is far smaller than the wavelength, and a value for a range is a mean over photon energy.", "r²SCAN puts the filled d bands of Cu too high, so any transitions from them begin too low, in a true metal by some tenths of an eV. r²SCAN misplaces the f levels of La, so the transitions from or to them are unreliable.", "The lowest plasmon is taken as the first energy at which ε₁ rises through zero with an ε₂ under 2, or under 5 if that zero is sharp. The strongest peak of energy loss can lie far higher. Over 8 eV ε₁ often grazes zero, so the plasmon can be many eV wide, and another zero could have counted. Its energy hasn't been tested against measurement."], "structure": {"cell": {"a": 5.016, "b": 8.69, "c": 8.842}, "sites": [["La", "2a", 0, 0, 0], ["Cu", "4h", 0, 0.2647, 0.5], ["Cu", "8k", 0.25, 0.25, 0.25], ["Al", "4g", 0, 0.3486, 0], ["Al", "4i", 0, 0, 0.3521], ["Al", "4j", 0.5, 0, 0.2124]], "relaxed_in": "r²SCAN", "starting_structure": "a calculated one from the Alexandria database"}, "values": {"unscreened_plasma_energy_of_free_electrons_eV": 5.33, "least_unscreened_plasma_energy_over_polarisations_eV": 4.74, "polarisation_of_plasmon_and_onset": "along a", "lowest_plasmon_eV": 14.82, "interband_onset_eV": null, "reflectance_percent": {"450 nm": 61, "550 nm": 58, "633 nm": 58, "650 nm": 58}, "permittivity_at_633_nm": {"ε1": 0.75, "ε2": 25}, "interband_ε2": {"0.5 eV": 74, "0.75 eV": 35, "1 eV": 26, "1.25 eV": 27, "1.5 eV": 24, "2 eV": 24, "3 eV": 16, "5 eV": 8.4}, "colour_CIELAB": {"L*": 81, "a*": 0, "b*": -2, "C*": 2}, "sunlight_absorbed_by_an_opaque_piece_percent": 36, "daylight_through_a_10_nm_film_percent": 17, "width_of_hyperbolic_range_eV": 0.0, "absorption_of_a_small_sphere_in_water_um2_per_um3": {"400 to 700 nm": 13, "700 to 1350 nm": 5.0}, "mean_interband_ε2_from_800_to_2500_nm": 33}, "ground_state": {"method": "r²SCAN", "program": "dft", "energy_above_hull_meV_per_atom": 35, "magnetic_order": "none"}, "notes_on_the_results": {"notes": ["The free electrons' plasma energy is 5.33 eV (6.1 along a, 5.0 along b and 4.7 along c). The plasmon is given for light polarised along a, where the crystal conducts best. With the transitions between bands, the lowest plasmon lies at 14.82 eV, where that polarisation's ε₁ rises through zero and ε₂, with the free electrons' part, is 0.67.", "For light polarised along a, the ε₂ of the transitions between bands is already over 1 at 0.3 eV, the lowest energy that is looked at, so no onset is given. A clear window, in which it stays under 1 just above the plasmon, is looked for only where the plasmon lies under 5 eV.", "At 633 nm, by axis, ε is −5.5 + 17i along a, 9.7 + 35i along b and −2.0 + 21i along c. Depending on the polarisation, it reflects 58% along a, 59% along b and 56% along c, a contrast of 3 points.", "The absorption of a small sphere of it in water has no strong, clear peak between 0.5 and 5 eV, but rises to 62 μm² per μm³ by 5 eV. The sphere's plasmon needs ε₁ near −3.5 and a small ε₂.", "From 1.15 eV to 2.17 eV, ε₁ is negative for one polarisation and positive for another. But to count as hyperbolic it has to be larger in size than ε₂ in both, and no such range is 0.05 eV wide. Within that stretch it comes nearest at 1.66 eV, where ε is −9.2 + 19i along a, 12 + 24i along b and −5.5 + 23i along c."]}, "run_times": {"this_property": ["r²SCAN single point with independent-particle optics (13 atoms, 320 k-points, 80-point k-mesh for the optics, 145 bands, k·p interpolation between the k-points): 96 s on 4 vCPUs (AMD EPYC)."]}}